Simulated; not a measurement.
{"formula": "BaV8O21", "space_group": "P-1", "property": "relaxed structure and formation energy", "method": {"name": "r²SCAN", "program": "dft", "known_error": "On oxides and halides in our tests, it missed measured formation enthalpies by 0.07 eV per atom and volumes by 1% on average. Its competing phases and elements may have used any of our builds. Put on one zero, their energies agreed within 0.13 meV per atom in nine of ten, but about one magnetic run in fifty ended in another state."}, "notes": ["The hull is built from a list of measured and predicted phases of these elements, in the same method. Most of those were relaxed by a learned potential and then loosely by DFT, which in a few left the potential's cell as it was.", "In our tests the cohesive energies of 22 transition metals missed by 0.4 eV per atom on average, and a compound carries its elements' errors in proportion.", "A label such as V1 counts that element's sites, in the structure's order.", "The formation energy is relative to bcc Ba, bcc V and O₂ molecules.", "Our list of phases has no other structure of this formula, so none was compared.", "The relaxed crystal is itself among the listed phases, one from the Materials Project.", "The gap in r²SCAN is typically 20 to 30% too narrow, by our tests."], "caution": "Some of these results are doubtful; see the notes after them.", "values": {"formation_energy_eV_per_atom": -2.579, "energy_above_hull_meV_per_atom": 9, "cohesive_energy_eV_per_atom": 5.88, "band_gap_eV": 1.39, "density_g_per_cm3": 3.67, "volume_Å3_per_atom": 13.28, "magnetic_order": "none", "dimensions_of_bonding": 3, "is_polar": false, "nearest_neighbours_Å": {"V–O": 1.57, "Ba–O": 2.78}, "neighbours": {"Ba": "9 O at 2.78 to 2.92 Å", "V1 and V8": "6 O (4 at 1.60 to 1.87 and 2 at 2.12 to 2.24 Å) [VO₆ octahedron, uneven bonds, angles 72 to 108°]", "V2, V6 and V7": "5 O at 1.58 to 2.00 Å [distorted VO₅ square pyramid]", "V3": "5 O (2 at 1.60 to 1.69 and 3 at 1.93 to 1.97 Å, the nearest two 106° apart) [VO₅ square pyramid; 1 more O at 2.65 Å]", "V4": "6 O (5 at 1.59 to 2.09 and 1 at 2.39 Å) [VO₆ octahedron, uneven bonds, angles 75 to 104°]", "V5": "6 O (1 at 1.57, 4 at 1.79 to 2.07 and 1 at 2.42 Å) [VO₆ octahedron, uneven bonds, angles 76 to 104°]", "O1 and O2": "2 V at 1.77 to 1.78 Å (180° apart)", "O3, O4, O9, O12, O20 and O22": "1 V at 1.59 to 1.60 Å and 1 Ba at 2.78 to 2.89 Å", "O5": "2 V at 1.74 and 1.93 Å (116° apart) and 1 Ba at 2.92 Å", "O6 and O19": "4 V (2 at 1.86 to 1.88 and 2 at 2.24 to 2.42 Å, the nearest two 143 to 145° apart)", "O7, O11, O14 and O18": "3 V at 1.77 to 2.13 Å", "O8 and O16": "3 V at 1.87 to 2.00 Å", "O10": "2 V at 1.69 and 1.95 Å (156° apart)", "O13 and O17": "1 V at 1.57 to 1.58 Å", "O15": "2 V at 1.73 and 1.97 Å (146° apart) and 1 Ba at 2.87 Å", "O21": "2 V at 1.73 and 1.94 Å (115° apart) and 1 Ba at 2.92 Å"}, "shortest_distances_of_other_pairs_Å": {"V–V": 3.1, "Ba–V": 3.69}, "lowest_mixture_of_other_formulas": [{"formula": "V2O5", "space_group": "P4/n", "share_of_atoms": 0.7, "formation_energy_eV_per_atom": -2.478, "structure_is_from": "our own calculations"}, {"formula": "BaV2O6", "space_group": "C222", "share_of_atoms": 0.3, "formation_energy_eV_per_atom": -2.843, "structure_is_from": "the Materials Project"}], "energy_above_that_mixture_meV_per_atom": 9}, "structure": {"cell": {"a": 7.108, "b": 7.745, "c": 14.863, "alpha": 89.04, "beta": 89.86, "gamma": 76.87}, "sites": [["Ba", "2i", 0.2364, 0.053, 0.689], ["V", "2i", 0.0445, 0.8197, 0.9249], ["V", "2i", 0.083, 0.6637, 0.5214], ["V", "2i", 0.0712, 0.6195, 0.7293], ["V", "2i", 0.1568, 0.3772, 0.9275], ["V", "2i", 0.3426, 0.625, 0.0725], ["V", "2i", 0.4306, 0.3813, 0.269], ["V", "2i", 0.4117, 0.3397, 0.4762], ["V", "2i", 0.4553, 0.1803, 0.0753], ["O", "1a", 0, 0, 0], ["O", "1d", 0.5, 0, 0], ["O", "2i", 0.0249, 0.9098, 0.8264], ["O", "2i", 0.0319, 0.8154, 0.4455], ["O", "2i", 0.0639, 0.7698, 0.6242], ["O", "2i", 0.0959, 0.6111, 0.0335], ["O", "2i", 0.1071, 0.5716, 0.8587], ["O", "2i", 0.1423, 0.4236, 0.4667], ["O", "2i", 0.1325, 0.4251, 0.6878], ["O", "2i", 0.1727, 0.3335, 0.2611], ["O", "2i", 0.1913, 0.2344, 0.0492], ["O", "2i", 0.1931, 0.2236, 0.8555], ["O", "2i", 0.303, 0.7777, 0.1427], ["O", "2i", 0.3086, 0.765, 0.9514], ["O", "2i", 0.321, 0.6861, 0.7428], ["O", "2i", 0.3526, 0.5862, 0.523], ["O", "2i", 0.3907, 0.5706, 0.3123], ["O", "2i", 0.3927, 0.4274, 0.1408], ["O", "2i", 0.4026, 0.3872, 0.9652], ["O", "2i", 0.4324, 0.191, 0.5536], ["O", "2i", 0.4489, 0.2289, 0.3752], ["O", "2i", 0.4837, 0.0892, 0.1734]], "relaxed_in": "r²SCAN", "before_relaxation": {"source": "a calculated one from the Materials Project", "space_group": "P-1", "cell": {"a": 7.215, "b": 7.851, "c": 15.177, "alpha": 89.77, "beta": 89.97, "gamma": 76.7}, "sites": [["Ba", "2i", 0.2387, 0.046, 0.6881], ["V", "2i", 0.046, 0.816, 0.9256], ["V", "2i", 0.0839, 0.662, 0.5234], ["V", "2i", 0.0935, 0.6158, 0.7319], ["V", "2i", 0.1569, 0.3732, 0.929], ["V", "2i", 0.3432, 0.6274, 0.0712], ["V", "2i", 0.4038, 0.3843, 0.2675], ["V", "2i", 0.4149, 0.3385, 0.4761], ["V", "2i", 0.4541, 0.1839, 0.0747], ["O", "1a", 0, 0, 0], ["O", "1d", 0.5, 0, 0], ["O", "2i", 0.0288, 0.9035, 0.8263], ["O", "2i", 0.0404, 0.8151, 0.4481], ["O", "2i", 0.063, 0.7677, 0.627], ["O", "2i", 0.096, 0.6127, 0.0328], ["O", "2i", 0.1086, 0.568, 0.8607], ["O", "2i", 0.1447, 0.4197, 0.4705], ["O", "2i", 0.1458, 0.4181, 0.6903], ["O", "2i", 0.1638, 0.3352, 0.2582], ["O", "2i", 0.1909, 0.2361, 0.0478], ["O", "2i", 0.1954, 0.2174, 0.856], ["O", "2i", 0.304, 0.7828, 0.1421], ["O", "2i", 0.3089, 0.7639, 0.9525], ["O", "2i", 0.3302, 0.6737, 0.742], ["O", "2i", 0.3544, 0.5808, 0.5282], ["O", "2i", 0.356, 0.5774, 0.3101], ["O", "2i", 0.3922, 0.4302, 0.1395], ["O", "2i", 0.4027, 0.3863, 0.9666], ["O", "2i", 0.4474, 0.1857, 0.5516], ["O", "2i", 0.4467, 0.2321, 0.3727], ["O", "2i", 0.481, 0.0953, 0.1737]]}}, "notes_on_the_results": {"notes": ["DFT reaches this structure both by itself and after a learned potential has taken the relaxation's first steps. No distortion of lower symmetry was looked for, except any that an order of spins or orbitals brings, so the crystal may be unstable against one.", "Through its 9 O, Ba shares edges with 2 V, and corners with 8 V. Through its 5 to 6 O, each V shares edges with 0 to 1 Ba and 0 to 5 V, and corners with 0 to 2 Ba and 3 to 5 V (V–O–V 108 to 180°).", "The V₂O₅ in the mixture lies 12 meV per atom below a measured form, which is in space group Pmmn (COD 2020756).", "No moments survive from a start with parallel spins.", "Whether the band gap is direct is left open, since the calculated cell is nearly 2 copies of a smaller one, whose bands it folds together."]}, "run_times": {"relaxation_and_ground_state": ["The learned potential PET-OMat, first guess at the structure, which DFT may not use (60 atoms): 25 s on 4 vCPUs (Intel Xeon).", "r²SCAN single point, 3 runs (60 atoms): from 33 s to 40 s (both of those: 18 k-points, spin-polarised) on 16 vCPUs (AMD EPYC), summing to 1.8 min.", "r²SCAN relaxation, 2 runs (60 atoms): 22 s (12 k-points, 7 steps) and 41 s (18 k-points, 9 steps) on 16 vCPUs (AMD EPYC).", "r²SCAN single point with band energies, 2 runs (60 atoms, 18 k-points): 31 s (bands at 30 k-points) and 41 s (bands at 58 k-points) on 16 vCPUs (AMD EPYC).", "Together these used 66 vCPU-minutes."]}}